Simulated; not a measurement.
{"guest": "P", "face": "γ-TiAl(110)", "about": "P on the face and between the atoms under it. That bears on whether it gathers at the face of a growing film of TiAl, or is buried in it. The face was cut from the crystal with a = 2.81, c = 4.06 Å, with Al outermost. Its indices are those of the usual four-atom cell, whose a is √2 times that one. In r²SCAN+rVV10 a thinner clean slab has a lower magnetic state, which isn't used.", "coverage": "1 P atom in the cell, or 1.5 on each nm²", "method": "Plane-wave PAW DFT in VASP 6.6.1, with its usual datasets at 450 eV. rev-vdW-DF2 made the structures, from the proposals of the learned potential PET-MAD. RPBE, BEEF-vdW and r²SCAN+rVV10 are single points on those, with all lengths scaled to each one's own lattice. The face is an ideal one, in a small cell with no other defect, and energies are electronic unless they say otherwise. The slab is Al30Ti24, 11.2 Å thick with its lowest 18 atoms held, in a cell of 0.68 nm² by 24.7 Å. Its k-mesh is 3×3 for structures and 4×4 shifted for energies, which are extrapolated from a Gaussian smearing of 0.2 eV, and have a dipole correction. The slab's runs have no spin, and each state was tested for a magnet from one start in rev-vdW-DF2. Against rev-vdW-DF2's, lengths are +1.2% in RPBE, +0.4% in BEEF-vdW, +0.0% in r²SCAN+rVV10. A depth is measured from the surface that a ball of radius 4 Å traces as it rolls over the film's nuclei. An atom is on the face where that is negative, shallow down to 2.15 Å, and deep from there to 5 Å.", "search": "PET-MAD relaxed 108 starts of the atom, on the face and under it, and found 5 minima that leave the other atoms on their sites. DFT relaxed the lowest few of each zone. A zone's state is the lowest that ended there. Any structure in which whole planes of the film had slid was set aside, even if lower, since these values are for the unfaulted film. PET-MAD then tried 40 bands between near minima, and 48 pushes of the atom. A top is the highest saddle that DFT converged on the lowest route that was found between two states, and was followed down on both sides. A route may begin at any site on the face whose depth is less than −0.8 Å, since moves along the face are taken to be easier. A lower state or route may exist, and a hop this near the face needn't have the bulk's barrier. Last, as a test, each buried state with a film atom over 0.6 Å off its clean site was shaken at random, by about 0.08 Å an atom, and relaxed again. One such shake can miss an unstable state.", "known_errors": ["Our check against measurements, mostly quoted ones, had only lone atoms in pure metals, with no halogen and only two on a lattice site. It added the interstitials' zero-point energies. For the deepest H's energy against the enthalpy of solution in the bulk, in 14 cases (H), rev-vdW-DF2 was off by a mean 0.11 eV (24% of their mean size), and by 21% in the changes between them, which met our mark. The first figure is 42% in RPBE, 52% in BEEF-vdW and 23% in r²SCAN+rVV10. For the face's state against the deepest, beside the enthalpy of segregation, in 15 cases (C, S, Si and H), rev-vdW-DF2 was off by a mean 0.29 eV (23% of their mean size), and by 56% in the changes between them, which missed our mark. The first figure is 25% in RPBE, 25% in BEEF-vdW and 30% in r²SCAN+rVV10. Those on a lattice site were off by 0.70 eV (50%) and 0.75 eV (79%), against measurements that we had marked beforehand as weak.", "For the barriers against measured ones, most of which are of diffusion in the bulk and were set beside the inner hop's, in 15 cases (C, H, N and O), rev-vdW-DF2 was off by a mean 0.24 eV (18% of their mean size), and by 34% in the changes between them, which missed our mark. The first figure is 17% in RPBE, 19% in BEEF-vdW and 19% in r²SCAN+rVV10.", "In random samples, the differences between a case's states and tops moved by a mean 0.01 eV (1% of their mean size) and at most 0.10 eV, in 174 cases, with two more k-points each way in rev-vdW-DF2. Lone atoms' formation energies then moved by a mean 0.01 eV (1% of their mean size) and at most 0.14 eV, in 171 cases. The Bader charges' grid wasn't tested.", "Our DFT code, a second code with its own datasets, differed on the energies between states and tops by a mean 0.02 eV (1% of their mean size) and at most 0.14 eV, in 122 cases, and in r²SCAN+rVV10 by a mean 0.02 eV (1% of their mean size) and at most 0.15 eV, in 122 cases. It didn't repeat the formation energies.", "On lattice sites, a larger slab moved those differences in rev-vdW-DF2 by a mean 0.11 eV (13% of their mean size) and at most 0.53 eV, in 18 cases, and the formation energies by a mean 0.09 eV (5% of their mean size) and at most 0.59 eV, in 20 cases.", "Between the atoms, a larger slab moved those differences in rev-vdW-DF2 by a mean 0.08 eV (4% of their mean size) and at most 0.37 eV, in 9 cases, and the formation energies by a mean 0.05 eV (4% of their mean size) and at most 0.20 eV, in 9 cases.", "With three times the starts, on the same potential, 1 of 119 states and 1 of 15 tops were new or over 0.05 eV lower."], "states": {"on the face": {"formation_energy_eV": {"from": "PH3 less 3/2 H2, in the gas", "rev-vdW-DF2": -1.51, "RPBE": -1.13, "BEEF-vdW": -1.41, "r²SCAN+rVV10": -1.45, "range": "0.38 eV, 28% of their mean size", "signs": "agree"}, "in_rev-vdW-DF2": {"depth_Å": -1.43, "height_over_the_clean_face's_outermost_atoms_Å": 0.88, "nearest_neighbours_Å": {"Al": [2.35, 2.35], "Ti": [2.58, 2.58]}, "bader_charge_e": -1.69, "largest_move_of_a_film_atom_Å": 0.21, "strain_energy_of_the_film_without_its_guests_on_the_structures_mesh_eV": 0.18, "wavenumbers_cm-1": "72 241 319", "it_and_its_neighbours_Å": "P 0.00 0.00 0.88; Al -2.09 -0.72 0.10; Al 2.09 0.73 0.10; Ti 0.45 -1.31 -1.29; Ti -0.45 1.31 -1.29"}}, "shallow": {"formation_energy_eV": {"from": "PH3 less 3/2 H2, in the gas", "rev-vdW-DF2": 0.12, "RPBE": 0.53, "BEEF-vdW": 0.38, "r²SCAN+rVV10": 0.38, "range": "0.41 eV, 116% of their mean size", "signs": "agree"}, "energy_over_that_on_the_face_eV": {"rev-vdW-DF2": 1.63, "RPBE": 1.66, "BEEF-vdW": 1.78, "r²SCAN+rVV10": 1.83, "range": "0.20 eV, 12% of their mean size", "signs": "agree"}, "in_rev-vdW-DF2": {"depth_Å": 1.76, "height_over_the_clean_face's_outermost_atoms_Å": -2.34, "nearest_neighbours_Å": {"Ti": [2.3, 2.3, 2.34, 2.34], "Al": [2.3, 2.31]}, "bader_charge_e": -2.19, "largest_move_of_a_film_atom_Å": 0.69, "strain_energy_of_the_film_without_its_guests_on_the_structures_mesh_eV": 2.06, "wavenumbers_cm-1": "371 384 440", "it_and_its_neighbours_Å": "P 0.00 0.00 -2.34; Ti 0.51 -1.48 -0.65; Ti -0.54 1.47 -0.65; Al 2.14 0.74 -2.77; Al -2.14 -0.74 -2.76; Ti 0.47 -1.38 -4.17; Ti -0.48 1.38 -4.17"}}, "deep": {"formation_energy_eV": {"from": "PH3 less 3/2 H2, in the gas", "rev-vdW-DF2": 0.84, "RPBE": 1.25, "BEEF-vdW": 1.12, "r²SCAN+rVV10": 1.12, "range": "0.41 eV, 38% of their mean size", "signs": "agree"}, "energy_over_that_on_the_face_eV": {"rev-vdW-DF2": 2.35, "RPBE": 2.38, "BEEF-vdW": 2.53, "r²SCAN+rVV10": 2.57, "range": "0.22 eV, 9% of their mean size", "signs": "agree"}, "in_rev-vdW-DF2": {"depth_Å": 4.89, "height_over_the_clean_face's_outermost_atoms_Å": -5.39, "nearest_neighbours_Å": {"Ti": [2.26, 2.26, 2.26, 2.26], "Al": [2.29, 2.29]}, "bader_charge_e": -2.23, "largest_move_of_a_film_atom_Å": 0.42, "strain_energy_of_the_film_without_its_guests_on_the_structures_mesh_eV": 2.06, "wavenumbers_cm-1": "381 448 468", "it_and_its_neighbours_Å": "P 0.00 0.00 -5.39; Ti -0.51 1.50 -3.78; Ti 0.52 -1.49 -3.78; Ti 0.51 -1.47 -7.03; Ti -0.51 1.47 -7.04; Al -2.17 -0.75 -5.45; Al 2.17 0.75 -5.44"}}}, "barriers": {"rates": "By transition-state theory for one atom, at kT/h over the highest in free energy of the top and the two states, with no tunnelling or count of equivalent paths. Only that atom vibrates, harmonically and as in rev-vdW-DF2, with modes under 50 cm⁻¹ raised to that. At a top it has the two modes across its own motion.", "°C": [200, 300, 400], "from the face to the shallow state": {"route": "PET-MAD's route has 4 saddles, of which DFT tried the highest 4. DFT tried the tops of 2 routes.", "inward": {"barrier_eV": {"rev-vdW-DF2": 1.97, "RPBE": 2.06, "BEEF-vdW": 2.12, "r²SCAN+rVV10": 2.31, "range": "0.34 eV, 16% of their mean size"}, "rev-vdW-DF2_zero_point_change_to_the_top_eV": 0.0, "rev-vdW-DF2_prefactor_at_300_°C_per_s": "1.9e+12", "log10_rate_constant_per_s": {"rev-vdW-DF2": [-8.7, -5.0, -2.4], "RPBE": [-9.7, -5.8, -3.2], "BEEF-vdW": [-10.2, -6.3, -3.6], "r²SCAN+rVV10": [-12.3, -8.0, -5.0], "range": [3.6, 3.0, 2.6]}}, "outward": {"no_single_barrier_or_rate": "On PET-MAD the route passes a minimum 0.5 eV under this state, at a depth of 1.7 Å, from which it has to climb 1.0 eV. If it is that deep, it would hold the atom, and the top's height wouldn't give the time that this way takes.", "top_over_this_state_eV": {"rev-vdW-DF2": 0.34, "RPBE": 0.41, "BEEF-vdW": 0.33, "r²SCAN+rVV10": 0.48, "range": "0.15 eV, 38% of their mean size"}}, "top_in_rev-vdW-DF2": {"depth_Å": -0.12, "height_over_the_clean_face's_outermost_atoms_Å": -0.52, "nearest_neighbours_Å": {"Ti": [2.38, 2.4], "Al": [2.44, 2.52, 2.77]}, "bader_charge_e": -1.73, "largest_move_of_a_film_atom_Å": 2.48, "strain_energy_of_the_film_without_its_guests_on_the_structures_mesh_eV": 2.92, "wavenumbers_cm-1": "245 349", "it_and_its_neighbours_Å": "P 0.00 0.00 -0.52; Ti -0.56 -2.19 0.21; Ti -0.66 2.14 -1.37; Al -2.35 0.11 0.10; Al 1.84 1.63 0.05; Al 2.52 -1.03 -0.02"}, "minima_on_its_two_sides_in_rev-vdW-DF2": {"outer": {"is": "with one of the film's atoms moved by over 1.5 Å", "depth_Å": -1.33, "eV_against_the_top_on_the_structures_mesh": -0.4}, "inner": {"is": "with one of the film's atoms moved by over 1.5 Å", "depth_Å": 0.89, "eV_against_the_top_on_the_structures_mesh": -0.27}}}, "from the shallow state to the deep state": {"route": "PET-MAD's route has 4 saddles, of which DFT tried the highest 1.", "inward": {"no_single_barrier_or_rate": "In rev-vdW-DF2 on the structures' mesh, the route passes a minimum 0.62 eV under this state, at a depth of 2.5 Å, from which it has to climb 2.76 eV. That minimum would hold the atom, and the top's height wouldn't give the time that this way takes.", "top_over_this_state_eV": {"rev-vdW-DF2": 2.18, "RPBE": 2.19, "BEEF-vdW": 2.19, "r²SCAN+rVV10": 2.31, "range": "0.13 eV, 6% of their mean size"}}, "outward": {"no_single_barrier_or_rate": "On PET-MAD the route passes a minimum 1.2 eV under this state, at a depth of 2.5 Å, from which it has to climb 2.0 eV. If it is that deep, it would hold the atom, and the top's height wouldn't give the time that this way takes.", "top_over_this_state_eV": {"rev-vdW-DF2": 1.46, "RPBE": 1.47, "BEEF-vdW": 1.44, "r²SCAN+rVV10": 1.57, "range": "0.13 eV, 9% of their mean size"}}, "top_in_rev-vdW-DF2": {"depth_Å": 4.26, "height_over_the_clean_face's_outermost_atoms_Å": -4.73, "nearest_neighbours_Å": {"Al": [2.12, 2.48, 2.54], "Ti": [2.2, 2.47, 2.48]}, "bader_charge_e": -2.14, "largest_move_of_a_film_atom_Å": 0.85, "strain_energy_of_the_film_without_its_guests_on_the_structures_mesh_eV": 3.29, "wavenumbers_cm-1": "267 526", "it_and_its_neighbours_Å": "P 0.00 0.00 -4.73; Al 1.73 -0.44 -5.88; Ti -1.86 0.48 -3.67; Ti -0.49 -2.30 -3.97; Al 0.94 -0.29 -2.45; Ti -1.28 0.36 -6.83; Al 0.14 2.42 -5.49"}, "minima_on_its_two_sides_in_rev-vdW-DF2": {"outer": {"is": "deep", "depth_Å": 4.29, "eV_against_the_top_on_the_structures_mesh": -0.76}, "inner": {"is": "deep", "depth_Å": 4.88, "eV_against_the_top_on_the_structures_mesh": -1.44}}}}, "doubts": ["Some of these results are doubtful; see the notes after them."], "notes_on_the_results": {"doubts": ["The deep state isn't the lowest that was found. A structure with one of the film's atoms moved by over 1.5 Å lies 1.32 eV lower, in rev-vdW-DF2 on the structures' mesh, and such structures weren't sought for themselves.", "The top before the deep state has a whole plane of the film shifted sideways by 0.3 Å, so its energy may depend on the slab's size."]}, "run_times": ["rev-vdW-DF2 single points on a crystal at several volumes in VASP (2 atoms): 267 s on 16 vCPUs (Intel Xeon).", "RPBE single points on a crystal at several volumes in VASP (2 atoms): 44 s on 16 vCPUs (AMD EPYC).", "BEEF-vdW single points on a crystal at several volumes in VASP (2 atoms): 256 s on 16 vCPUs (Intel Xeon).", "r²SCAN+rVV10 single points on a crystal at several volumes in VASP (2 atoms): 143 s on 16 vCPUs (AMD EPYC).", "a search with the learned potential PET-MAD, 6 runs (54 to 55 atoms): 14 to 2,800 s each on 16 vCPUs (AMD EPYC).", "rev-vdW-DF2 relaxation of a slab in VASP, with the learned potential PET-MAD choosing the steps, 9 runs (54 to 55 atoms): 397 to 3,138 s each on 16 vCPUs (AMD EPYC, Intel Xeon).", "rev-vdW-DF2 single point on a slab in VASP, with Bader's charges by critic2, 6 runs (54 to 55 atoms): 570 to 706 s each on 16 vCPUs (AMD EPYC, Intel Xeon).", "RPBE, BEEF-vdW and r²SCAN+rVV10 single points on a slab in VASP, 6 runs (54 to 55 atoms): 1,944 to 3,246 s each on 16 vCPUs (AMD EPYC, Intel Xeon).", "rev-vdW-DF2 test for spin in VASP (54 atoms): 1,442 s on 16 vCPUs (AMD EPYC).", "rev-vdW-DF2 test for spin, force constants of a guest, and single point without it in VASP, 5 runs (55 atoms): 2,088 to 3,235 s each on 16 vCPUs (AMD EPYC, Intel Xeon).", "rev-vdW-DF2 search for a saddle in VASP, with the learned potential PET-MAD choosing the steps, 6 runs (55 atoms): 1,539 to 2,037 s each on 16 vCPUs (AMD EPYC, Intel Xeon).", "rev-vdW-DF2 relaxations from a saddle's two sides in VASP, with the learned potential PET-MAD choosing the steps, 2 runs (55 atoms): 2,849 to 4,006 s each on 16 vCPUs (Intel Xeon).", "rev-vdW-DF2 relaxation of a molecule, and its single points in four functionals, in VASP, 2 runs (2 to 4 atoms): 132 to 197 s each on 16 vCPUs (AMD EPYC)."]}